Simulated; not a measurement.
{"formula": "U4PSe3", "space_group": "P2/m", "property": "plasma frequency and Fermi velocity", "method": {"name": "r²SCAN", "program": "The DFT code and BoltzTraP2 26.3.1", "known_error": "In our tests on 28 metals, its plasma frequencies missed the measured ones by 13% in the median and were mostly too high, most of all in the magnets Fe and FeSn, at 1.7 and 2.6 times the measured."}, "notes": ["BoltzTraP2 interpolated the bands from 2950 irreducible k-points. The sums over the Fermi surface are at 300 K, without spin–orbit coupling. The plasma frequency is Drude's, unscreened. All electrons are taken to have one mean free path λ, which isn't calculated. Correlations that make electrons heavier are left out.", "In reality an actinide's 5f bands are much changed by spin–orbit coupling and by correlation, which are left out, so these figures are only a rough guide wherever those bands reach the Fermi level.", "These are the figures of the magnetic order that is given, and can change much with that order.", "The remaining notes are on the crystal's structure and ground state.", "A partly filled 5f shell has several states in r²SCAN, and a calculation can end in one that is up to 0.1 eV per atom above the lowest, with another gap and another ranking of the magnetic orders. In our tests, r²SCAN's volumes for metals with moments on uranium ran from 4% too small to 7% too large. An order of the 5f electrons can distort a crystal far more here than it really does: in our tests it strained a cubic one by 3.5%.", "DFT can miss strong correlation in the 5f bands of uranium, so the real states at the Fermi level may be quite different.", "r²SCAN can give a metal moments that are too large, or that the real one lacks, and can choose the wrong order."], "caution": "The crystal's structure or ground state is in some doubt; see the notes after the results.", "values": {"plasma_frequency_eV": 2.29, "rms_fermi_velocity_1e5_m_per_s": 3.08, "resistivity_times_mean_free_path_1e-16_ohm_m2": 32.3, "lowest_plasma_frequency_eV": 1.12, "highest_plasma_frequency_eV": 2.7, "resistivity_times_mean_free_path_along_best_axis_1e-16_ohm_m2": 23.8, "resistivity_times_mean_free_path_along_worst_axis_1e-16_ohm_m2": 111}, "structure": {"cell": {"a": 6.928, "b": 3.981, "c": 7.503, "beta": 107.69}, "sites": [["U", "2m", 0.2449, 0, 0.757], ["U", "2n", 0.2398, 0.5, 0.2389], ["P", "1a", 0, 0, 0], ["Se", "1e", 0.5, 0.5, 0], ["Se", "1f", 0, 0.5, 0.5], ["Se", "1g", 0.5, 0, 0.5]], "relaxed_in": "r²SCAN", "starting_structure": "a calculated one from the Alexandria database"}, "ground_state": {"method": "r²SCAN", "program": "dft", "energy_above_hull_meV_per_atom": 0, "magnetic_order": "antiferromagnetic"}, "notes_on_the_results": {"notes": ["The plasma frequency is 2.70 eV at 6° from c, 2.67 along b and 1.12 at 6° from the normal to the bc plane, with a root mean square of 2.29. On their own k-mesh, these sums have 0.52 states per eV and atom at the Fermi level.", "The resistivity times λ is 23.8 × 10⁻¹⁶ Ω m² at 7° from c, 24.0 along b and 111 at 7° from the normal to the bc plane, with a harmonic mean of 32.3.", "The remaining notes are on the crystal's structure and ground state.", "The crystal's relaxation began in space group Cmmm with 8 atoms in the primitive cell, and didn't keep that symmetry.", "The ground state's moments on uranium are the spins alone, without the orbital moments that spin–orbit coupling brings. The real moments on uranium, and their order, may be quite different, and in many such metals they vanish.", "The pattern of the opposed spins is in doubt, since the order that was lowest in rougher runs seems to lack a change of structure by which the ground state gained.", "Against the structure on which the magnetic orders were first compared, the lowest one's relaxation strains the crystal by up to 4.5%."]}, "run_times": {"this_property": ["r²SCAN single point with band energies, 15 runs (16 atoms, 320 k-points, spin-polarised): from 3.5 min (bands at 320 k-points) to 14 min (bands at 544 k-points) on 16 vCPUs, summing to 2.0 h.", "BoltzTraP2, band interpolation and Boltzmann transport, 5 runs (16 atoms): from 3 s (24 bands, 64 irreducible k-points) to 66 s (24 bands, 2,950 irreducible k-points) on 4 vCPUs (AMD EPYC), summing to 88 s.", "Together these used 33 vCPU-hours."]}}